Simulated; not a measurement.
{"formula": "KBa2PaS5", "space_group": "Immm", "property": "electric field gradients and quadrupole couplings", "method": {"name": "r²SCAN+rVV10", "program": "dft", "known_error": "In our tests on 74 crystals, 83 quadrupole couplings of various elements lay typically 10% from the measured ones, and within 25% four times in five, though small ones can be far off."}, "notes": ["The gradients are for atoms at rest. Vzz is the tensor's principal value of largest size. A coupling is the size of eQVzz/h, for the isotope's tabulated quadrupole moment Q (Stone, IAEA, INDC(NDS)-0833, 2021). A site's number counts its element's sites in the structure's order. The gradients are calculated with harder PAW data than usual, which can change the gradients at elements other than Pa by about a tenth.", "Spin–orbit coupling is left out, which can move the gradients at and beside Pa. In our tests it moved some heavy elements' by next to nothing, and Bi's in Bi₂Se₃ by over half.", "The remaining notes are on the crystal's structure and ground state.", "Few compounds of Pa have been made, so a missing competing phase is likelier than usual.", "The gap in r²SCAN+rVV10 is typically 20 to 30% too narrow, by our tests.", "With spin–orbit coupling a gap in r²SCAN+rVV10 is usually too narrow, so it needn't be nearer the real one than the gap without."], "structure": {"cell": {"a": 5.165, "b": 7.542, "c": 14.871}, "sites": [["K", "2a", 0, 0, 0], ["Ba", "4j", 0.5, 0, 0.2882], ["Pa", "2c", 0.5, 0.5, 0], ["S", "2d", 0.5, 0, 0.5], ["S", "8l", 0, 0.2352, 0.3692]], "relaxed_in": "r²SCAN+rVV10", "starting_structure": "a calculated one from the Alexandria database"}, "values": {"sites": {"K": {"Vzz_1e21_V_per_m2": 1.04, "asymmetry": 0.57, "isotope": "39K", "quadrupole_coupling_size_MHz": 1.52, "highest_NQR_line_MHz": 0.801}, "Ba": {"Vzz_1e21_V_per_m2": -7.06, "asymmetry": 0.44, "isotope": "137Ba", "quadrupole_coupling_size_MHz": 40.3, "highest_NQR_line_MHz": 20.8}, "Pa": {"Vzz_1e21_V_per_m2": -14.8, "asymmetry": 0.4, "Vzz_axis": "along c"}, "S1": {"Vzz_1e21_V_per_m2": -1.78, "asymmetry": 0.01, "isotope": "33S", "quadrupole_coupling_size_MHz": 2.99, "highest_NQR_line_MHz": 1.5}, "S2": {"Vzz_1e21_V_per_m2": 2.79, "asymmetry": 0.5, "isotope": "33S", "quadrupole_coupling_size_MHz": 4.69, "highest_NQR_line_MHz": 2.44}}}, "ground_state": {"method": "r²SCAN+rVV10", "program": "dft", "energy_above_hull_meV_per_atom": 60, "magnetic_order": "none"}, "run_times": {"this_property": ["r²SCAN+rVV10 single point with electric field gradients (9 atoms, 135 k-points, 800 eV cutoff): 4.3 min on 4 vCPUs (Intel Xeon)."]}}